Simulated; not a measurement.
{"formula": "Sc2Mg3AgAu2", "space_group": "P-4m2", "property": "plasma frequency and Fermi velocity", "method": {"name": "r²SCAN", "program": "The DFT code and BoltzTraP2 26.3.1", "known_error": "In our tests on 28 metals, its plasma frequencies missed the measured ones by 13% in the median and were mostly too high, most of all in the magnets Fe and FeSn, at 1.7 and 2.6 times the measured."}, "notes": ["BoltzTraP2 interpolated the bands from 330 irreducible k-points. The sums over the Fermi surface are at 300 K, without spin–orbit coupling. The plasma frequency is Drude's, unscreened. All electrons are taken to have one mean free path λ, which isn't calculated. Correlations that make electrons heavier are left out."], "structure": {"cell": {"a": 4.742, "c": 6.718}, "sites": [["Sc", "2g", 0, 0.5, 0.2603], ["Mg", "1a", 0, 0, 0], ["Mg", "2g", 0, 0.5, 0.7447], ["Ag", "1c", 0.5, 0.5, 0.5], ["Au", "1b", 0.5, 0.5, 0], ["Au", "1d", 0, 0, 0.5]], "relaxed_in": "r²SCAN", "starting_structure": "a calculated one from the Open Quantum Materials Database"}, "values": {"plasma_frequency_eV": 4.24, "rms_fermi_velocity_1e5_m_per_s": 5.12, "resistivity_times_mean_free_path_1e-16_ohm_m2": 15.0, "lowest_plasma_frequency_eV": 3.96, "highest_plasma_frequency_eV": 4.38, "resistivity_times_mean_free_path_along_best_axis_1e-16_ohm_m2": 14.3, "resistivity_times_mean_free_path_along_worst_axis_1e-16_ohm_m2": 16.6}, "ground_state": {"method": "r²SCAN", "program": "dft", "energy_above_hull_meV_per_atom": 56, "magnetic_order": "none"}, "notes_on_the_results": {"notes": ["The plasma frequency is 4.38 eV in the ab plane and 3.96 along c, with a root mean square of 4.24. On their own k-mesh, these sums have 0.50 states per eV and atom at the Fermi level.", "The resistivity times λ is 14.3 × 10⁻¹⁶ Ω m² in the ab plane and 16.6 along c, with a harmonic mean of 15.0."]}, "run_times": {"this_property": ["r²SCAN single point with band energies, 2 runs (8 atoms, 294 k-points): 20 s (bands at 60 k-points) and 31 s (bands at 144 k-points) on 4 vCPUs (AMD EPYC).", "r²SCAN single point with band energies, 3 runs (8 atoms, 294 k-points): from 12 s (bands at 330 k-points) to 22 s (bands at 320 k-points) on 16 vCPUs (AMD EPYC), summing to 54 s.", "BoltzTraP2, band interpolation and Boltzmann transport, 3 runs (8 atoms, 6 bands): from 4 s (330 irreducible k-points) to 5 s (144 irreducible k-points) on 4 vCPUs (AMD EPYC), summing to 14 s.", "Together these used 19 vCPU-minutes."]}}